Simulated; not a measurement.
{"material": "amorphous B₀.₇Sc₀.₃O₀.₉₁N₀.₃₉ on 4H-SiC", "family": "amorphous insulators on GaN and silicon carbide", "design": {"channel": "4H-SiC", "host": "B", "guest": "Sc", "share": 0.3, "nitrogen": 0.3}, "what": "one cell of amorphous B₀.₇Sc₀.₃O₀.₉₁N₀.₃₉", "formula": "Sc17B39N22O51", "method": "Quenched from the melt with the learned potential PET-MAD, which also gave the vibrations, and relaxed with its cell in r²SCAN (our DFT code). The gap with vibrations is from one snapshot, so its difference from the gap at rest is noisy. A gap is at Γ. It passes over one filled level for every 20 anions, and up to as many empty ones that are spread over fewer than ten atoms. The optical permittivity is from r²SCAN in VASP.", "check_against_measurements": {"summary": "Barriers for holes were compared with 18 photoemission values from three groups, mostly of simple oxides on GaN. A change of insulator within one group's values was 0.63 eV off, against 1.03 eV for predicting no change, but among the metal oxides alone it was hardly better than predicting no change. Barriers for electrons failed the same check (1.6 eV off, no better than no change), and oxynitrides, the interface's own dipole and the other properties are unchecked.", "properties": {"barrier for holes": {"bar": "missed, with an error in a change of 0.63 eV, where 0.5 was allowed and predicting no change gives 1.03", "least_change_taken_as_resolved": "0.65 eV"}}, "failed": {"barrier for electrons": "an error in a change of 1.63 eV, against a bar of 0.50 and 1.60 for predicting no change"}}, "known_limit": "Against 12 measured cases on GaN and SiC, ten of this method's conduction edges were within about 0.8 eV, as often high as low. MgO's was about 3 eV too low, and that of an oxide of Al and Ti 1.5 eV too high. So a change in the barrier for electrons between insulators was no better than predicting none.", "caveats": ["By our own rule, a cell is partly crystallised if its cations' strongest Bragg peak is over half a perfect crystal's. Glassy ones have 0.15 to 0.4 of it, and some lie between.", "The hybrid's gaps of these glasses can miss those of real films by about 2 eV either way. Silica's is 9.9 eV against a measured 8.9 (Afanas'ev and Stesmans, 2000), and MgO's barriers on GaN are 2.3 eV for holes and 0.1 for electrons, against a measured 1.2 and 2.8 (Supardan and colleagues, 2019)."], "quench_ps": 13.8, "partly_crystallised": false, "density_g_cm3": 2.218, "optical_permittivity_zz": 2.983, "gap_ev": {"r2scan": 4.366, "hse06": 5.518, "dielectric_dependent_pbe0": 6.7, "dielectric_dependent_pbe0_with_vibrations": 6.435}, "cations": {"B": {"anions_around": 2.744, "median_bond_angstrom": 1.382}, "Sc": {"anions_around": 5.824, "median_bond_angstrom": 2.148}}, "largest_force_left_ev_angstrom": 0.046, "structure_from_learned_potential": {"lattice_angstrom": [[12.053, 0.0, 0.0], [0.0, 12.053, 0.0], [0.0, 0.0, 12.053]], "sites_fractional": [["O", 0.8538, 0.6597, 0.9489], ["O", 0.2893, 0.7158, 0.03], ["B", 0.2846, 0.8413, 0.5823], ["N", 0.1443, 0.5907, 0.6004], ["O", 0.028, 0.7073, 0.7093], ["B", 0.7193, 0.1809, 0.8919], ["O", 0.486, 0.4982, 0.5117], ["O", 0.3374, 0.5216, 0.3283], ["O", 0.7402, 0.9317, 0.4855], ["B", 0.9431, 0.6286, 0.4522], ["O", 0.3258, 0.7711, 0.2885], ["B", 0.9597, 0.4162, 0.4661], ["O", 0.2544, 0.7949, 0.4775], ["B", 0.4972, 0.6041, 0.5503], ["O", 0.7293, 0.0257, 0.3125], ["B", 0.1699, 0.7086, 0.0208], ["O", 0.975, 0.3526, 0.102], ["B", 0.6592, 0.0045, 0.5377], ["B", 0.727, 0.153, 0.0877], ["O", 0.9281, 0.0295, 0.7482], ["B", 0.7055, 0.4608, 0.5725], ["B", 0.7253, 0.8108, 0.7932], ["B", 0.8877, 0.429, 0.0859], ["B", 0.3814, 0.7293, 0.9643], ["O", 0.8803, 0.4607, 0.974], ["N", 0.1893, 0.434, 0.4528], ["B", 0.5034, 0.7007, 0.1297], ["N", 0.5353, 0.3774, 0.0407], ["N", 0.8223, 0.4736, 0.1688], ["Sc", 0.4298, 0.4302, 0.1729], ["B", 0.7555, 0.5293, 0.2315], ["N", 0.0286, 0.3984, 0.7683], ["O", 0.5294, 0.6229, 0.6627], ["N", 0.0235, 0.6879, 0.3802], ["O", 0.015, 0.1911, 0.9848], ["N", 0.9875, 0.1032, 0.449], ["O", 0.7744, 0.8522, 0.113], ["O", 0.3815, 0.2612, 0.1767], ["B", 0.3241, 0.8153, 0.3899], ["B", 0.1082, 0.4672, 0.8403], ["Sc", 0.9356, 0.7816, 0.0193], ["Sc", 0.1432, 0.4432, 0.0947], ["O", 0.4577, 0.1326, 0.9631], ["Sc", 0.272, 0.623, 0.1949], ["Sc", 0.7458, 0.2465, 0.6537], ["B", 0.9918, 0.2333, 0.0875], ["B", 0.9858, 0.7318, 0.2878], ["N", 0.8281, 0.8533, 0.7559], ["O", 0.0107, 0.9199, 0.5255], ["O", 0.4143, 0.9552, 0.8932], ["N", 0.6577, 0.1493, 0.1723], ["O", 0.2048, 0.8265, 0.6598], ["N", 0.6806, 0.3575, 0.543], ["Sc", 0.3144, 0.8889, 0.7849], ["B", 0.7495, 0.9289, 0.3706], ["Sc", 0.0755, 0.7642, 0.5475], ["O", 0.164, 0.9526, 0.8614], ["O", 0.5358, 0.4159, 0.3067], ["O", 0.1575, 0.5047, 0.2644], ["O", 0.7099, 0.0771, 0.6044], ["Sc", 0.4386, 0.9047, 0.2274], ["N", 0.0132, 0.3152, 0.4762], ["Sc", 0.5457, 0.6877, 0.8431], ["N", 0.724, 0.5639, 0.6082], ["B", 0.8285, 0.8245, 0.2093], ["B", 0.2312, 0.4847, 0.3457], ["Sc", 0.8816, 0.0234, 0.5849], ["N", 0.1005, 0.7801, 0.9635], ["Sc", 0.5254, 0.5805, 0.3477], ["Sc", 0.0428, 0.0821, 0.8717], ["N", 0.922, 0.5137, 0.4529], ["B", 0.9653, 0.2045, 0.503], ["O", 0.6568, 0.84, 0.882], ["O", 0.5505, 0.7871, 0.1916], ["N", 0.2408, 0.1122, 0.1901], ["O", 0.8305, 0.3566, 0.7401], ["N", 0.5446, 0.0, 0.5028], ["N", 0.4925, 0.7244, 0.0126], ["O", 0.1297, 0.631, 0.093], ["Sc", 0.5116, 0.2163, 0.0852], ["O", 0.0988, 0.1958, 0.7507], ["B", 0.0622, 0.2919, 0.7597], ["B", 0.0417, 0.9955, 0.4423], ["B", 0.9042, 0.9304, 0.8052], ["B", 0.5233, 0.0847, 0.4177], ["O", 0.1078, 0.9737, 0.3556], ["N", 0.9672, 0.9199, 0.9082], ["O", 0.6885, 0.5865, 0.2913], ["O", 0.4964, 0.6864, 0.4752], ["B", 0.6426, 0.0745, 0.2607], ["B", 0.1657, 0.5103, 0.5323], ["O", 0.8843, 0.5377, 0.799], ["B", 0.1019, 0.6218, 0.7079], ["O", 0.8905, 0.1976, 0.5891], ["O", 0.5343, 0.0482, 0.3001], ["B", 0.4575, 0.0208, 0.9716], ["O", 0.3033, 0.4928, 0.0991], ["O", 0.1766, 0.2456, 0.3782], ["O", 0.1448, 0.424, 0.9324], ["B", 0.4474, 0.929, 0.5157], ["B", 0.0854, 0.8801, 0.9065], ["O", 0.4679, 0.6098, 0.1845], ["B", 0.8698, 0.5559, 0.915], ["O", 0.377, 0.7392, 0.8498], ["N", 0.3841, 0.8984, 0.6088], ["Sc", 0.8568, 0.6807, 0.6914], ["O", 0.5032, 0.1895, 0.4351], ["O", 0.9086, 0.6989, 0.5353], ["Sc", 0.0895, 0.1311, 0.2928], ["O", 0.5114, 0.9758, 0.0699], ["B", 0.9092, 0.4258, 0.7674], ["Sc", 0.6215, 0.8545, 0.0404], ["Sc", 0.5348, 0.35, 0.4523], ["O", 0.7863, 0.8394, 0.317], ["B", 0.6475, 0.6314, 0.6647], ["N", 0.9361, 0.7752, 0.1977], ["O", 0.5716, 0.5286, 0.893], ["B", 0.271, 0.227, 0.1681], ["B", 0.1296, 0.3258, 0.4343], ["O", 0.4042, 0.8996, 0.4056], ["O", 0.3017, 0.9192, 0.1299], ["O", 0.6727, 0.1969, 0.8014], ["B", 0.5546, 0.453, 0.9648], ["O", 0.9804, 0.1696, 0.1785], ["N", 0.7694, 0.1622, 0.988], ["N", 0.6861, 0.7104, 0.7417], ["O", 0.1328, 0.5715, 0.8047], ["O", 0.189, 0.2949, 0.143], ["B", 0.2656, 0.0145, 0.1538]]}, "structure_after_r2scan": {"lattice_angstrom": [[12.188, -0.628, -0.028], [-0.628, 12.313, -0.158], [-0.028, -0.158, 11.558]], "sites_fractional": [["O", 0.8726, 0.6518, 0.9166], ["O", 0.2986, 0.7463, 0.0418], ["B", 0.2795, 0.8484, 0.5928], ["N", 0.1335, 0.5983, 0.6003], ["O", 0.0256, 0.7048, 0.7227], ["B", 0.7057, 0.2053, 0.9119], ["O", 0.4816, 0.4783, 0.5037], ["O", 0.3308, 0.5034, 0.3143], ["O", 0.7338, 0.9546, 0.4595], ["B", 0.9353, 0.6099, 0.4586], ["O", 0.3243, 0.7755, 0.2875], ["B", 0.9445, 0.4004, 0.4614], ["O", 0.2483, 0.8005, 0.4816], ["B", 0.496, 0.5854, 0.5422], ["O", 0.7179, 0.9974, 0.2575], ["B", 0.1796, 0.7279, 0.0247], ["O", 0.9796, 0.3496, 0.1027], ["B", 0.6601, 0.0012, 0.5401], ["B", 0.7385, 0.1995, 0.1174], ["O", 0.9374, 0.0293, 0.7535], ["B", 0.6852, 0.4338, 0.5906], ["B", 0.7301, 0.8062, 0.7909], ["B", 0.9032, 0.425, 0.0843], ["B", 0.3893, 0.7484, 0.9704], ["O", 0.9411, 0.4868, 0.9881], ["N", 0.1711, 0.4412, 0.4476], ["B", 0.5085, 0.705, 0.1372], ["N", 0.5151, 0.3961, 0.0441], ["N", 0.814, 0.4462, 0.151], ["Sc", 0.3797, 0.4183, 0.156], ["B", 0.7526, 0.5043, 0.2137], ["N", 0.0339, 0.3894, 0.7473], ["O", 0.5238, 0.6093, 0.6595], ["N", 0.0137, 0.6763, 0.3855], ["O", 0.0103, 0.1923, 0.9842], ["N", 0.9893, 0.0943, 0.4568], ["O", 0.7935, 0.8342, 0.1014], ["O", 0.3735, 0.2441, 0.1729], ["B", 0.3213, 0.8212, 0.3933], ["B", 0.1144, 0.4612, 0.8235], ["Sc", 0.9459, 0.7785, 0.0111], ["Sc", 0.1416, 0.4545, 0.0679], ["O", 0.5138, 0.1454, 0.0167], ["Sc", 0.2769, 0.6291, 0.191], ["Sc", 0.7294, 0.2205, 0.6551], ["B", 0.9822, 0.2326, 0.0892], ["B", 0.9837, 0.7194, 0.2894], ["N", 0.8378, 0.8467, 0.7603], ["O", 0.0038, 0.9136, 0.5248], ["O", 0.4253, 0.9907, 0.9092], ["N", 0.6795, 0.1833, 0.2133], ["O", 0.1986, 0.8376, 0.671], ["N", 0.656, 0.3313, 0.5535], ["Sc", 0.3231, 0.9094, 0.8021], ["B", 0.7492, 0.9314, 0.3425], ["Sc", 0.064, 0.7654, 0.5548], ["O", 0.1801, 0.9746, 0.8725], ["O", 0.5186, 0.3856, 0.2898], ["O", 0.1527, 0.5092, 0.251], ["O", 0.713, 0.0389, 0.6364], ["Sc", 0.4528, 0.906, 0.2307], ["N", 0.9978, 0.3053, 0.4652], ["Sc", 0.5377, 0.6953, 0.8367], ["N", 0.7099, 0.5365, 0.6292], ["B", 0.8437, 0.8159, 0.2047], ["B", 0.2204, 0.482, 0.3356], ["Sc", 0.8792, 0.0121, 0.5879], ["N", 0.1151, 0.7989, 0.9716], ["Sc", 0.5304, 0.5525, 0.334], ["Sc", 0.0586, 0.088, 0.8745], ["N", 0.913, 0.495, 0.453], ["B", 0.9485, 0.1935, 0.4905], ["O", 0.6597, 0.839, 0.8785], ["O", 0.5619, 0.7917, 0.2029], ["N", 0.2, 0.124, 0.1512], ["O", 0.8373, 0.3245, 0.7357], ["N", 0.547, 0.0147, 0.5136], ["N", 0.4958, 0.7315, 0.0168], ["O", 0.1372, 0.6393, 0.0837], ["Sc", 0.5335, 0.26, 0.137], ["O", 0.1054, 0.1979, 0.7401], ["B", 0.0687, 0.2881, 0.7448], ["B", 0.0364, 0.9906, 0.4415], ["B", 0.9161, 0.9289, 0.8095], ["B", 0.518, 0.0858, 0.421], ["O", 0.0972, 0.9756, 0.3469], ["N", 0.985, 0.9222, 0.9118], ["O", 0.6906, 0.5603, 0.2753], ["O", 0.5031, 0.6619, 0.4617], ["B", 0.6505, 0.08, 0.2572], ["B", 0.1504, 0.5186, 0.529], ["O", 0.8915, 0.5081, 0.7921], ["B", 0.0944, 0.6253, 0.7139], ["O", 0.8547, 0.1791, 0.5553], ["O", 0.5446, 0.0529, 0.3042], ["B", 0.4876, 0.0383, 0.9972], ["O", 0.3002, 0.5188, 0.0707], ["O", 0.1653, 0.2556, 0.3685], ["O", 0.165, 0.4116, 0.9038], ["B", 0.448, 0.9401, 0.529], ["B", 0.1014, 0.8958, 0.915], ["O", 0.4672, 0.613, 0.1887], ["B", 0.9005, 0.5498, 0.906], ["O", 0.383, 0.7631, 0.8527], ["N", 0.3839, 0.9057, 0.6232], ["Sc", 0.8518, 0.6636, 0.7126], ["O", 0.4665, 0.1729, 0.4362], ["O", 0.9021, 0.675, 0.5475], ["Sc", 0.0765, 0.1278, 0.289], ["O", 0.533, 0.9688, 0.0803], ["B", 0.9161, 0.403, 0.755], ["Sc", 0.6382, 0.8587, 0.0476], ["Sc", 0.5142, 0.3308, 0.4493], ["O", 0.8067, 0.8475, 0.3133], ["B", 0.6418, 0.6138, 0.6704], ["N", 0.9419, 0.762, 0.195], ["O", 0.5566, 0.5438, 0.8912], ["B", 0.2622, 0.2308, 0.1488], ["B", 0.1139, 0.3287, 0.4265], ["O", 0.4068, 0.9049, 0.4133], ["O", 0.3194, 0.9644, 0.1651], ["O", 0.6595, 0.193, 0.8152], ["B", 0.5359, 0.4699, 0.9657], ["O", 0.9626, 0.1729, 0.184], ["N", 0.7644, 0.2198, 0.0093], ["N", 0.6855, 0.7047, 0.7374], ["O", 0.1225, 0.5713, 0.8106], ["O", 0.2177, 0.3247, 0.1279], ["B", 0.2605, 0.0413, 0.1581]]}, "run_times": ["r²SCAN and HSE06 on the channel's crystal in our DFT code (8 atoms): 8 s on 16 vCPUs (Intel Xeon).", "melt, quench and vibrations of the glass with PET-MAD, 6 runs (129 atoms): 2,625 to 3,085 s each on 4 vCPUs (AMD EPYC).", "r²SCAN relaxation of the glass in our DFT code, 6 runs (129 atoms): 164 to 560 s each on 16 vCPUs (AMD EPYC, Intel Xeon).", "levels of the glass in our DFT code, once with HSE06 and twice with dielectric-dependent PBE0, 6 runs (129 atoms): 253 to 499 s each on 16 vCPUs (AMD EPYC).", "melt and quench of the insulator on the channel with PET-MAD, 10 runs (303 atoms): 609 to 1,856 s each on 16 vCPUs (AMD EPYC, Intel Xeon).", "r²SCAN relaxation of the stack in our DFT code, 10 runs (399 atoms): 213 to 675 s each on 16 vCPUs (Intel Xeon)."]}